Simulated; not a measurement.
{"material": "amorphous P₀.₈Sc₀.₂O₂.₃ on GaN", "family": "amorphous insulators on GaN and silicon carbide", "design": {"channel": "GaN", "host": "P", "guest": "Sc", "share": 0.2, "nitrogen": 0}, "what": "one periodic stack of amorphous P₀.₈Sc₀.₂O₂.₃ and GaN(0001), with two interfaces", "formula": "Ga120Sc7H18N120O87P27", "method": "Quenched from the melt with the learned potential PET-MAD, and partly relaxed in r²SCAN with the channel's inner planes held. The barriers use this stack's line-up, HSE06 edges for the channel, and dielectric-dependent PBE0 edges for the vibrating glass. The channel is two mirrored halves, whose backs are capped with hydrogen and face each other across a gap.", "check_against_measurements": {"summary": "Barriers for holes were compared with 18 photoemission values from three groups, mostly of simple oxides on GaN. A change of insulator within one group's values was 0.63 eV off, against 1.03 eV for predicting no change, but among the metal oxides alone it was hardly better than predicting no change. Barriers for electrons failed the same check (1.6 eV off, no better than no change), and oxynitrides, the interface's own dipole and the other properties are unchecked.", "properties": {"barrier for holes": {"bar": "missed, with an error in a change of 0.63 eV, where 0.5 was allowed and predicting no change gives 1.03", "least_change_taken_as_resolved": "0.65 eV"}}, "failed": {"barrier for electrons": "an error in a change of 1.63 eV, against a bar of 0.50 and 1.60 for predicting no change"}}, "known_limit": "Against 12 measured cases on GaN and SiC, ten of this method's conduction edges were within about 0.8 eV, as often high as low. MgO's was about 3 eV too low, and that of an oxide of Al and Ti 1.5 eV too high. So a change in the barrier for electrons between insulators was no better than predicting none.", "caveats": ["By our own rule, a cell is partly crystallised if its cations' strongest Bragg peak is over half a perfect crystal's. Glassy ones have 0.15 to 0.4 of it, and some lie between.", "The hybrid's gaps of these glasses can miss those of real films by about 2 eV either way. Silica's is 9.9 eV against a measured 8.9 (Afanas'ev and Stesmans, 2000), and MgO's barriers on GaN are 2.3 eV for holes and 0.1 for electrons, against a measured 1.2 and 2.8 (Supardan and colleagues, 2019)."], "quench_ps": 13.8, "partly_crystallised": false, "strongest_bragg_peak_of_the_cations": 0.227, "barriers_ev": {"electrons": 4.242, "holes": 1.459}, "r2scan_gap_at_one_k_point_ev": 0.07, "largest_force_left_ev_angstrom": 0.162, "structure_from_learned_potential": {"lattice_angstrom": [[9.567, 5.524, 0.0], [-9.567, 5.524, 0.0], [0.0, 0.0, 49.924]], "sites_fractional": [["Ga", 0.0015, 0.5049, 0.5586], ["Ga", 0.1645, 0.8364, 0.5615], ["Ga", 0.0014, 0.9962, 0.562], ["Ga", 0.1677, 0.3299, 0.5598], ["Ga", 0.3251, 0.66, 0.5612], ["Ga", 0.3393, 0.1721, 0.5623], ["Ga", 0.4978, 0.4997, 0.5612], ["Ga", 0.6672, 0.8375, 0.5622], ["Ga", 0.5, 0.9974, 0.5618], ["Ga", 0.6694, 0.3329, 0.5602], ["Ga", 0.8273, 0.6591, 0.5621], ["Ga", 0.8421, 0.1736, 0.5631], ["N", 0.1692, 0.674, 0.5477], ["N", 0.3376, 0.0038, 0.5498], ["N", 0.1689, 0.1613, 0.5485], ["N", 0.3309, 0.4986, 0.5479], ["N", 0.496, 0.8283, 0.5497], ["N", 0.5049, 0.337, 0.5482], ["N", 0.6644, 0.6702, 0.5499], ["N", 0.8359, 0.0032, 0.5502], ["N", 0.6695, 0.1632, 0.55], ["N", 0.8333, 0.4993, 0.5474], ["N", 0.9931, 0.8256, 0.5486], ["N", 0.0031, 0.3372, 0.5482], ["Ga", 0.1676, 0.6685, 0.5093], ["Ga", 0.334, 0.0009, 0.5104], ["Ga", 0.1671, 0.1652, 0.5098], ["Ga", 0.3331, 0.5, 0.5094], ["Ga", 0.4993, 0.8323, 0.5102], ["Ga", 0.5004, 0.3337, 0.5097], ["Ga", 0.6666, 0.6673, 0.5104], ["Ga", 0.8341, 0.0007, 0.5106], ["Ga", 0.6675, 0.1661, 0.5103], ["Ga", 0.8332, 0.5005, 0.5091], ["Ga", 0.9988, 0.8317, 0.51], ["Ga", 0.0, 0.3334, 0.5095], ["N", 0.0, 0.5, 0.4972], ["N", 0.1667, 0.8333, 0.4972], ["N", 0.0, 0.0, 0.4972], ["N", 0.1667, 0.3333, 0.4972], ["N", 0.3333, 0.6667, 0.4972], ["N", 0.3333, 0.1667, 0.4972], ["N", 0.5, 0.5, 0.4972], ["N", 0.6667, 0.8333, 0.4972], ["N", 0.5, 0.0, 0.4972], ["N", 0.6667, 0.3333, 0.4972], ["N", 0.8333, 0.6667, 0.4972], ["N", 0.8333, 0.1667, 0.4972], ["Ga", 0.0, 0.5, 0.458], ["Ga", 0.1667, 0.8333, 0.458], ["Ga", 0.0, 0.0, 0.458], ["Ga", 0.1667, 0.3333, 0.458], ["Ga", 0.3333, 0.6667, 0.458], ["Ga", 0.3333, 0.1667, 0.458], ["Ga", 0.5, 0.5, 0.458], ["Ga", 0.6667, 0.8333, 0.458], ["Ga", 0.5, 0.0, 0.458], ["Ga", 0.6667, 0.3333, 0.458], ["Ga", 0.8333, 0.6667, 0.458], ["Ga", 0.8333, 0.1667, 0.458], ["N", 0.1667, 0.6667, 0.4451], ["N", 0.3333, 1.0, 0.4451], ["N", 0.1667, 0.1667, 0.4451], ["N", 0.3333, 0.5, 0.4451], ["N", 0.5, 0.8333, 0.4451], ["N", 0.5, 0.3333, 0.4451], ["N", 0.6667, 0.6667, 0.4451], ["N", 0.8333, 1.0, 0.4451], ["N", 0.6667, 0.1667, 0.4451], ["N", 0.8333, 0.5, 0.4451], ["N", 0.0, 0.8333, 0.4451], ["N", 1.0, 0.3333, 0.4451], ["Ga", 0.1667, 0.6667, 0.4059], ["Ga", 0.3333, 1.0, 0.4059], ["Ga", 0.1667, 0.1667, 0.4059], ["Ga", 0.3333, 0.5, 0.4059], ["Ga", 0.5, 0.8333, 0.4059], ["Ga", 0.5, 0.3333, 0.4059], ["Ga", 0.6667, 0.6667, 0.4059], ["Ga", 0.8333, 1.0, 0.4059], ["Ga", 0.6667, 0.1667, 0.4059], ["Ga", 0.8333, 0.5, 0.4059], ["Ga", 0.0, 0.8333, 0.4059], ["Ga", 1.0, 0.3333, 0.4059], ["N", 0.0, 0.5, 0.3931], ["N", 0.1667, 0.8333, 0.3931], ["N", 0.0, 0.0, 0.3931], ["N", 0.1667, 0.3333, 0.3931], ["N", 0.3333, 0.6667, 0.3931], ["N", 0.3333, 0.1667, 0.3931], ["N", 0.5, 0.5, 0.3931], ["N", 0.6667, 0.8333, 0.3931], ["N", 0.5, 0.0, 0.3931], ["N", 0.6667, 0.3333, 0.3931], ["N", 0.8333, 0.6667, 0.3931], ["N", 0.8333, 0.1667, 0.3931], ["Ga", 0.0, 0.5, 0.3539], ["Ga", 0.1667, 0.8333, 0.3539], ["Ga", 0.0, 0.0, 0.3539], ["Ga", 0.1667, 0.3333, 0.3539], ["Ga", 0.3333, 0.6667, 0.3539], ["Ga", 0.3333, 0.1667, 0.3539], ["Ga", 0.5, 0.5, 0.3539], ["Ga", 0.6667, 0.8333, 0.3539], ["Ga", 0.5, 0.0, 0.3539], ["Ga", 0.6667, 0.3333, 0.3539], ["Ga", 0.8333, 0.6667, 0.3539], ["Ga", 0.8333, 0.1667, 0.3539], ["N", 0.1667, 0.6667, 0.3411], ["N", 0.3333, 1.0, 0.3411], ["N", 0.1667, 0.1667, 0.3411], ["N", 0.3333, 0.5, 0.3411], ["N", 0.5, 0.8333, 0.3411], ["N", 0.5, 0.3333, 0.3411], ["N", 0.6667, 0.6667, 0.3411], ["N", 0.8333, 1.0, 0.3411], ["N", 0.6667, 0.1667, 0.3411], ["N", 0.8333, 0.5, 0.3411], ["N", 0.0, 0.8333, 0.3411], ["N", 1.0, 0.3333, 0.3411], ["H", 0.3333, 1.0, 0.3207], ["H", 0.1667, 0.1667, 0.3207], ["H", 0.3333, 0.5, 0.3207], ["H", 0.5, 0.8333, 0.3207], ["H", 0.6667, 0.6667, 0.3207], ["H", 0.6667, 0.1667, 0.3207], ["H", 0.8333, 0.5, 0.3207], ["H", 0.0, 0.8333, 0.3207], ["H", 1.0, 0.3333, 0.3207], ["Ga", 0.0089, 0.5113, 0.9983], ["Ga", 0.1543, 0.8128, 0.9959], ["Ga", 0.0044, 0.0004, 0.9997], ["Ga", 0.1711, 0.3336, 0.0017], ["Ga", 0.3347, 0.6644, 0.9995], ["Ga", 0.3337, 0.1634, 0.9999], ["Ga", 0.4991, 0.4965, 0.9984], ["Ga", 0.6699, 0.8304, 0.9996], ["Ga", 0.4985, 0.9938, 0.9991], ["Ga", 0.6699, 0.3316, 0.0011], ["Ga", 0.8361, 0.6572, 0.9968], ["Ga", 0.8379, 0.1707, 0.0002], ["N", 0.176, 0.6678, 0.0151], ["N", 0.3303, 0.9922, 0.0113], ["N", 0.1688, 0.1644, 0.014], ["N", 0.336, 0.4996, 0.0135], ["N", 0.5054, 0.832, 0.0124], ["N", 0.5006, 0.329, 0.0125], ["N", 0.6692, 0.6628, 0.0116], ["N", 0.837, 0.0007, 0.012], ["N", 0.6665, 0.1621, 0.0125], ["N", 0.8346, 0.4969, 0.0135], ["N", 0.9964, 0.8286, 0.0113], ["N", 0.003, 0.3395, 0.0129], ["Ga", 0.1677, 0.6672, 0.0523], ["Ga", 0.332, 0.9974, 0.0505], ["Ga", 0.167, 0.166, 0.0522], ["Ga", 0.3339, 0.5008, 0.0518], ["Ga", 0.5002, 0.8328, 0.0514], ["Ga", 0.4998, 0.3328, 0.0515], ["Ga", 0.6675, 0.6657, 0.0508], ["Ga", 0.8341, 1.0, 0.0514], ["Ga", 0.6664, 0.1658, 0.0515], ["Ga", 0.8346, 0.5008, 0.0516], ["Ga", 0.9998, 0.8315, 0.0506], ["Ga", 0.0006, 0.3358, 0.0516], ["N", 0.0, 0.5, 0.0648], ["N", 0.1667, 0.8333, 0.0648], ["N", 0.0, 0.0, 0.0648], ["N", 0.1667, 0.3333, 0.0648], ["N", 0.3333, 0.6667, 0.0648], ["N", 0.3333, 0.1667, 0.0648], ["N", 0.5, 0.5, 0.0648], ["N", 0.6667, 0.8333, 0.0648], ["N", 0.5, 0.0, 0.0648], ["N", 0.6667, 0.3333, 0.0648], ["N", 0.8333, 0.6667, 0.0648], ["N", 0.8333, 0.1667, 0.0648], ["Ga", 0.0, 0.5, 0.104], ["Ga", 0.1667, 0.8333, 0.104], ["Ga", 0.0, 0.0, 0.104], ["Ga", 0.1667, 0.3333, 0.104], ["Ga", 0.3333, 0.6667, 0.104], ["Ga", 0.3333, 0.1667, 0.104], ["Ga", 0.5, 0.5, 0.104], ["Ga", 0.6667, 0.8333, 0.104], ["Ga", 0.5, 0.0, 0.104], ["Ga", 0.6667, 0.3333, 0.104], ["Ga", 0.8333, 0.6667, 0.104], ["Ga", 0.8333, 0.1667, 0.104], ["N", 0.1667, 0.6667, 0.1169], ["N", 0.3333, 1.0, 0.1169], ["N", 0.1667, 0.1667, 0.1169], ["N", 0.3333, 0.5, 0.1169], ["N", 0.5, 0.8333, 0.1169], ["N", 0.5, 0.3333, 0.1169], ["N", 0.6667, 0.6667, 0.1169], ["N", 0.8333, 1.0, 0.1169], ["N", 0.6667, 0.1667, 0.1169], ["N", 0.8333, 0.5, 0.1169], ["N", 0.0, 0.8333, 0.1169], ["N", 1.0, 0.3333, 0.1169], ["Ga", 0.1667, 0.6667, 0.1561], ["Ga", 0.3333, 1.0, 0.1561], ["Ga", 0.1667, 0.1667, 0.1561], ["Ga", 0.3333, 0.5, 0.1561], ["Ga", 0.5, 0.8333, 0.1561], ["Ga", 0.5, 0.3333, 0.1561], ["Ga", 0.6667, 0.6667, 0.1561], ["Ga", 0.8333, 1.0, 0.1561], ["Ga", 0.6667, 0.1667, 0.1561], ["Ga", 0.8333, 0.5, 0.1561], ["Ga", 0.0, 0.8333, 0.1561], ["Ga", 1.0, 0.3333, 0.1561], ["N", 0.0, 0.5, 0.1689], ["N", 0.1667, 0.8333, 0.1689], ["N", 0.0, 0.0, 0.1689], ["N", 0.1667, 0.3333, 0.1689], ["N", 0.3333, 0.6667, 0.1689], ["N", 0.3333, 0.1667, 0.1689], ["N", 0.5, 0.5, 0.1689], ["N", 0.6667, 0.8333, 0.1689], ["N", 0.5, 0.0, 0.1689], ["N", 0.6667, 0.3333, 0.1689], ["N", 0.8333, 0.6667, 0.1689], ["N", 0.8333, 0.1667, 0.1689], ["Ga", 0.0, 0.5, 0.2081], ["Ga", 0.1667, 0.8333, 0.2081], ["Ga", 0.0, 0.0, 0.2081], ["Ga", 0.1667, 0.3333, 0.2081], ["Ga", 0.3333, 0.6667, 0.2081], ["Ga", 0.3333, 0.1667, 0.2081], ["Ga", 0.5, 0.5, 0.2081], ["Ga", 0.6667, 0.8333, 0.2081], ["Ga", 0.5, 0.0, 0.2081], ["Ga", 0.6667, 0.3333, 0.2081], ["Ga", 0.8333, 0.6667, 0.2081], ["Ga", 0.8333, 0.1667, 0.2081], ["N", 0.1667, 0.6667, 0.2209], ["N", 0.3333, 1.0, 0.2209], ["N", 0.1667, 0.1667, 0.2209], ["N", 0.3333, 0.5, 0.2209], ["N", 0.5, 0.8333, 0.2209], ["N", 0.5, 0.3333, 0.2209], ["N", 0.6667, 0.6667, 0.2209], ["N", 0.8333, 1.0, 0.2209], ["N", 0.6667, 0.1667, 0.2209], ["N", 0.8333, 0.5, 0.2209], ["N", 0.0, 0.8333, 0.2209], ["N", 1.0, 0.3333, 0.2209], ["H", 0.3333, 1.0, 0.2413], ["H", 0.1667, 0.1667, 0.2413], ["H", 0.3333, 0.5, 0.2413], ["H", 0.5, 0.8333, 0.2413], ["H", 0.6667, 0.6667, 0.2413], ["H", 0.6667, 0.1667, 0.2413], ["H", 0.8333, 0.5, 0.2413], ["H", 0.0, 0.8333, 0.2413], ["H", 1.0, 0.3333, 0.2413], ["O", 0.4781, 0.7068, 0.8286], ["O", 0.0184, 0.5491, 0.5944], ["P", 0.7177, 0.9568, 0.7555], ["O", 0.1896, 0.8843, 0.8723], ["O", 0.7012, 0.3385, 0.5964], ["O", 0.4933, 0.8161, 0.64], ["P", 0.2178, 0.5105, 0.8922], ["O", 0.6137, 0.3157, 0.8708], ["O", 0.9747, 0.4933, 0.6824], ["O", 0.011, 0.8814, 0.7788], ["P", 0.3222, 0.8866, 0.8701], ["O", 0.7977, 0.7737, 0.6983], ["O", 0.6189, 0.4246, 0.9259], ["O", 0.9424, 0.2566, 0.8389], ["P", 0.5837, 0.9312, 0.6636], ["Sc", 0.9976, 0.0551, 0.9115], ["P", 0.3404, 0.6523, 0.8405], ["P", 0.0242, 0.2562, 0.6152], ["O", 0.564, 0.1148, 0.9172], ["O", 0.1605, 0.2853, 0.6931], ["O", 0.5717, 0.4136, 0.6272], ["O", 0.7061, 0.3508, 0.9649], ["O", 0.6029, 0.2716, 0.6895], ["O", 0.6183, 0.9305, 0.9238], ["O", 0.6785, 0.0326, 0.639], ["O", 0.5711, 0.9088, 0.759], ["P", 0.1363, 0.5656, 0.6133], ["O", 0.8627, 0.4395, 0.7297], ["Sc", 0.1748, 0.672, 0.9423], ["O", 0.1089, 0.4567, 0.7196], ["O", 0.8229, 0.1176, 0.7592], ["O", 0.4344, 0.4679, 0.596], ["O", 0.8424, 0.261, 0.8837], ["O", 0.0365, 0.9984, 0.9627], ["P", 0.0705, 0.9068, 0.6157], ["O", 0.1534, 0.657, 0.6366], ["O", 0.0472, 0.4412, 0.9524], ["O", 0.0173, 0.3539, 0.7762], ["O", 0.0599, 0.2186, 0.7391], ["O", 0.2131, 0.5422, 0.8248], ["O", 0.9731, 0.7741, 0.6305], ["P", 0.0717, 0.3028, 0.7129], ["O", 0.3967, 0.2263, 0.7981], ["O", 0.457, 0.4675, 0.9641], ["P", 0.4183, 0.3498, 0.6149], ["P", 0.6727, 0.8279, 0.9326], ["O", 0.7861, 0.8864, 0.7721], ["O", 0.9675, 0.1206, 0.8759], ["O", 0.873, 0.1898, 0.964], ["O", 0.6878, 0.835, 0.9629], ["Sc", 0.709, 0.3018, 0.9037], ["O", 0.4312, 0.3735, 0.8878], ["O", 0.3653, 0.1873, 0.8507], ["O", 0.6586, 0.864, 0.5998], ["Sc", 0.9839, 0.6379, 0.6568], ["O", 0.2765, 0.4606, 0.9135], ["O", 0.0058, 0.8966, 0.729], ["O", 0.1689, 0.8813, 0.5967], ["P", 0.5076, 0.9774, 0.9326], ["O", 0.0115, 0.7678, 0.6877], ["O", 0.7494, 0.5849, 0.5956], ["O", 0.0165, 0.1754, 0.6393], ["O", 0.3647, 0.8662, 0.924], ["P", 0.9552, 0.2483, 0.8692], ["O", 0.3175, 0.6818, 0.9643], ["P", 0.4843, 0.1862, 0.672], ["P", 0.019, 0.2926, 0.9516], ["O", 0.8848, 0.2044, 0.5998], ["O", 0.2482, 0.2999, 0.8251], ["O", 0.3055, 0.1468, 0.9629], ["O", 0.0919, 0.7368, 0.7472], ["O", 0.4951, 0.1472, 0.6442], ["O", 0.0112, 0.2301, 0.924], ["O", 0.1612, 0.0265, 0.6339], ["P", 0.0023, 0.7944, 0.7525], ["O", 0.8149, 0.8905, 0.919], ["O", 0.2953, 0.7649, 0.8476], ["O", 0.3346, 0.5858, 0.87], ["O", 0.1338, 0.2692, 0.5946], ["O", 0.0292, 0.1441, 0.7879], ["O", 0.8352, 0.6966, 0.7578], ["P", 0.5841, 0.922, 0.6165], ["O", 0.1885, 0.8876, 0.9585], ["O", 0.324, 0.3252, 0.638], ["O", 0.5049, 0.966, 0.6821], ["O", 0.7771, 0.6085, 0.9605], ["P", 0.3708, 0.2746, 0.8234], ["O", 0.5066, 0.9731, 0.5992], ["Sc", 0.1039, 0.3441, 0.8144], ["O", 0.2717, 0.6136, 0.5972], ["P", 0.1774, 0.0172, 0.9512], ["O", 0.3835, 0.2201, 0.5978], ["O", 0.5436, 0.6964, 0.71], ["O", 0.1385, 0.2859, 0.9663], ["P", 0.7443, 0.4744, 0.9454], ["O", 0.9789, 0.9451, 0.5973], ["P", 0.841, 0.7894, 0.7842], ["Sc", 0.1781, 0.1616, 0.6625], ["O", 0.1044, 0.3835, 0.8749], ["O", 0.5285, 0.0084, 0.9626], ["O", 0.7566, 0.9383, 0.7247], ["P", 0.9496, 0.4268, 0.7096], ["O", 0.5043, 0.411, 0.8377], ["O", 0.3383, 0.1503, 0.6807], ["O", 0.853, 0.4784, 0.9256], ["O", 0.7852, 0.7267, 0.8089], ["P", 0.6808, 0.8124, 0.7044], ["P", 0.9848, 0.2111, 0.7677], ["P", 0.7188, 0.4601, 0.6141], ["O", 0.8166, 0.49, 0.6368], ["P", 0.9665, 0.8649, 0.6983], ["O", 0.1655, 0.0349, 0.9212], ["P", 0.4856, 0.3275, 0.8653], ["Sc", 0.4613, 0.4779, 0.9266], ["O", 0.0344, 0.6472, 0.973], ["O", 0.5758, 0.686, 0.9211], ["O", 0.0815, 0.4138, 0.6249], ["O", 0.1609, 0.6009, 0.9018], ["O", 0.9185, 0.2626, 0.7036], ["O", 0.0118, 0.9987, 0.6842], ["O", 0.6889, 0.8908, 0.6762]]}, "structure_after_r2scan": {"lattice_angstrom": [[9.567, 5.524, 0.0], [-9.567, 5.524, 0.0], [0.0, 0.0, 49.924]], "sites_fractional": [["Ga", 0.001, 0.5063, 0.5589], ["Ga", 0.164, 0.8381, 0.5623], ["Ga", 0.0004, 0.9968, 0.5623], ["Ga", 0.1664, 0.3302, 0.5599], ["Ga", 0.3239, 0.66, 0.5617], ["Ga", 0.3388, 0.1732, 0.5627], ["Ga", 0.4973, 0.5006, 0.5612], ["Ga", 0.6664, 0.8376, 0.5623], ["Ga", 0.4996, 0.9979, 0.562], ["Ga", 0.6693, 0.3332, 0.5607], ["Ga", 0.8253, 0.6587, 0.5622], ["Ga", 0.8417, 0.1742, 0.5633], ["N", 0.1689, 0.6756, 0.5481], ["N", 0.337, 0.0047, 0.5501], ["N", 0.1682, 0.1623, 0.5488], ["N", 0.3302, 0.4991, 0.5482], ["N", 0.495, 0.8284, 0.5499], ["N", 0.5048, 0.3377, 0.5485], ["N", 0.6638, 0.6705, 0.5499], ["N", 0.8352, 0.0036, 0.5503], ["N", 0.6692, 0.1639, 0.5502], ["N", 0.8326, 0.4997, 0.5476], ["N", 0.9924, 0.8263, 0.5491], ["N", 0.0024, 0.3383, 0.5484], ["Ga", 0.1677, 0.6688, 0.5096], ["Ga", 0.3339, 0.001, 0.5105], ["Ga", 0.1671, 0.1654, 0.5099], ["Ga", 0.3329, 0.5001, 0.5095], ["Ga", 0.499, 0.8322, 0.5103], ["Ga", 0.5005, 0.3338, 0.5098], ["Ga", 0.6665, 0.6674, 0.5103], ["Ga", 0.834, 0.0008, 0.5106], ["Ga", 0.6674, 0.1662, 0.5104], ["Ga", 0.8331, 0.5005, 0.5092], ["Ga", 0.9988, 0.8318, 0.5102], ["Ga", 0.0, 0.3336, 0.5096], ["N", 0.0, 0.5, 0.4972], ["N", 0.1667, 0.8333, 0.4972], ["N", 0.0, 0.0, 0.4972], ["N", 0.1667, 0.3333, 0.4972], ["N", 0.3333, 0.6667, 0.4972], ["N", 0.3333, 0.1667, 0.4972], ["N", 0.5, 0.5, 0.4972], ["N", 0.6667, 0.8333, 0.4972], ["N", 0.5, 0.0, 0.4972], ["N", 0.6667, 0.3333, 0.4972], ["N", 0.8333, 0.6667, 0.4972], ["N", 0.8333, 0.1667, 0.4972], ["Ga", 0.0, 0.5, 0.458], ["Ga", 0.1667, 0.8333, 0.458], ["Ga", 0.0, 0.0, 0.458], ["Ga", 0.1667, 0.3333, 0.458], ["Ga", 0.3333, 0.6667, 0.458], ["Ga", 0.3333, 0.1667, 0.458], ["Ga", 0.5, 0.5, 0.458], ["Ga", 0.6667, 0.8333, 0.458], ["Ga", 0.5, 0.0, 0.458], ["Ga", 0.6667, 0.3333, 0.458], ["Ga", 0.8333, 0.6667, 0.458], ["Ga", 0.8333, 0.1667, 0.458], ["N", 0.1667, 0.6667, 0.4451], ["N", 0.3333, 1.0, 0.4451], ["N", 0.1667, 0.1667, 0.4451], ["N", 0.3333, 0.5, 0.4451], ["N", 0.5, 0.8333, 0.4451], ["N", 0.5, 0.3333, 0.4451], ["N", 0.6667, 0.6667, 0.4451], ["N", 0.8333, 1.0, 0.4451], ["N", 0.6667, 0.1667, 0.4451], ["N", 0.8333, 0.5, 0.4451], ["N", 0.0, 0.8333, 0.4451], ["N", 1.0, 0.3333, 0.4451], ["Ga", 0.1667, 0.6667, 0.4059], ["Ga", 0.3333, 1.0, 0.4059], ["Ga", 0.1667, 0.1667, 0.4059], ["Ga", 0.3333, 0.5, 0.4059], ["Ga", 0.5, 0.8333, 0.4059], ["Ga", 0.5, 0.3333, 0.4059], ["Ga", 0.6667, 0.6667, 0.4059], ["Ga", 0.8333, 1.0, 0.4059], ["Ga", 0.6667, 0.1667, 0.4059], ["Ga", 0.8333, 0.5, 0.4059], ["Ga", 0.0, 0.8333, 0.4059], ["Ga", 1.0, 0.3333, 0.4059], ["N", 0.0, 0.5, 0.3931], ["N", 0.1667, 0.8333, 0.3931], ["N", 0.0, 0.0, 0.3931], ["N", 0.1667, 0.3333, 0.3931], ["N", 0.3333, 0.6667, 0.3931], ["N", 0.3333, 0.1667, 0.3931], ["N", 0.5, 0.5, 0.3931], ["N", 0.6667, 0.8333, 0.3931], ["N", 0.5, 0.0, 0.3931], ["N", 0.6667, 0.3333, 0.3931], ["N", 0.8333, 0.6667, 0.3931], ["N", 0.8333, 0.1667, 0.3931], ["Ga", 0.0, 0.5, 0.3539], ["Ga", 0.1667, 0.8333, 0.3539], ["Ga", 0.0, 0.0, 0.3539], ["Ga", 0.1667, 0.3333, 0.3539], ["Ga", 0.3333, 0.6667, 0.3539], ["Ga", 0.3333, 0.1667, 0.3539], ["Ga", 0.5, 0.5, 0.3539], ["Ga", 0.6667, 0.8333, 0.3539], ["Ga", 0.5, 0.0, 0.3539], ["Ga", 0.6667, 0.3333, 0.3539], ["Ga", 0.8333, 0.6667, 0.3539], ["Ga", 0.8333, 0.1667, 0.3539], ["N", 0.1667, 0.6667, 0.3411], ["N", 0.3333, 1.0, 0.3411], ["N", 0.1667, 0.1667, 0.3411], ["N", 0.3333, 0.5, 0.3411], ["N", 0.5, 0.8333, 0.3411], ["N", 0.5, 0.3333, 0.3411], ["N", 0.6667, 0.6667, 0.3411], ["N", 0.8333, 1.0, 0.3411], ["N", 0.6667, 0.1667, 0.3411], ["N", 0.8333, 0.5, 0.3411], ["N", 0.0, 0.8333, 0.3411], ["N", 1.0, 0.3333, 0.3411], ["H", 0.3333, 1.0, 0.3207], ["H", 0.1667, 0.1667, 0.3207], ["H", 0.3333, 0.5, 0.3207], ["H", 0.5, 0.8333, 0.3207], ["H", 0.6667, 0.6667, 0.3207], ["H", 0.6667, 0.1667, 0.3207], ["H", 0.8333, 0.5, 0.3207], ["H", 0.0, 0.8333, 0.3207], ["H", 1.0, 0.3333, 0.3207], ["Ga", 0.0067, 0.5043, 0.9958], ["Ga", 0.1582, 0.8256, 0.9972], ["Ga", 0.0028, 0.0024, 0.001], ["Ga", 0.1672, 0.3327, 0.0024], ["Ga", 0.3363, 0.6673, 0.999], ["Ga", 0.3331, 0.1665, 0.0008], ["Ga", 0.4986, 0.4995, 0.9985], ["Ga", 0.67, 0.8324, 0.9999], ["Ga", 0.4996, 0.9977, 0.9992], ["Ga", 0.6686, 0.3336, 0.0013], ["Ga", 0.8349, 0.6595, 0.9979], ["Ga", 0.8359, 0.1681, 0.0017], ["N", 0.1728, 0.6639, 0.0144], ["N", 0.3301, 0.9943, 0.0115], ["N", 0.1682, 0.1664, 0.0145], ["N", 0.3332, 0.5017, 0.0133], ["N", 0.5038, 0.8337, 0.0123], ["N", 0.4994, 0.3328, 0.0127], ["N", 0.6682, 0.6643, 0.0119], ["N", 0.8348, 0.9989, 0.013], ["N", 0.6654, 0.1644, 0.0126], ["N", 0.8375, 0.4981, 0.0127], ["N", 0.9961, 0.8303, 0.0121], ["N", 0.0007, 0.3366, 0.0138], ["Ga", 0.1654, 0.6659, 0.0523], ["Ga", 0.3323, 0.9981, 0.0511], ["Ga", 0.1668, 0.1666, 0.0527], ["Ga", 0.3336, 0.5005, 0.052], ["Ga", 0.5003, 0.8334, 0.0514], ["Ga", 0.4996, 0.3336, 0.0518], ["Ga", 0.6673, 0.6662, 0.0511], ["Ga", 0.8336, 0.9997, 0.052], ["Ga", 0.6663, 0.1662, 0.0519], ["Ga", 0.8354, 0.5005, 0.0514], ["Ga", 0.9992, 0.8321, 0.0513], ["Ga", 0.0003, 0.3353, 0.052], ["N", 0.0, 0.5, 0.0648], ["N", 0.1667, 0.8333, 0.0648], ["N", 0.0, 0.0, 0.0648], ["N", 0.1667, 0.3333, 0.0648], ["N", 0.3333, 0.6667, 0.0648], ["N", 0.3333, 0.1667, 0.0648], ["N", 0.5, 0.5, 0.0648], ["N", 0.6667, 0.8333, 0.0648], ["N", 0.5, 0.0, 0.0648], ["N", 0.6667, 0.3333, 0.0648], ["N", 0.8333, 0.6667, 0.0648], ["N", 0.8333, 0.1667, 0.0648], ["Ga", 0.0, 0.5, 0.104], ["Ga", 0.1667, 0.8333, 0.104], ["Ga", 0.0, 0.0, 0.104], ["Ga", 0.1667, 0.3333, 0.104], ["Ga", 0.3333, 0.6667, 0.104], ["Ga", 0.3333, 0.1667, 0.104], ["Ga", 0.5, 0.5, 0.104], ["Ga", 0.6667, 0.8333, 0.104], ["Ga", 0.5, 0.0, 0.104], ["Ga", 0.6667, 0.3333, 0.104], ["Ga", 0.8333, 0.6667, 0.104], ["Ga", 0.8333, 0.1667, 0.104], ["N", 0.1667, 0.6667, 0.1169], ["N", 0.3333, 1.0, 0.1169], ["N", 0.1667, 0.1667, 0.1169], ["N", 0.3333, 0.5, 0.1169], ["N", 0.5, 0.8333, 0.1169], ["N", 0.5, 0.3333, 0.1169], ["N", 0.6667, 0.6667, 0.1169], ["N", 0.8333, 1.0, 0.1169], ["N", 0.6667, 0.1667, 0.1169], ["N", 0.8333, 0.5, 0.1169], ["N", 0.0, 0.8333, 0.1169], ["N", 1.0, 0.3333, 0.1169], ["Ga", 0.1667, 0.6667, 0.1561], ["Ga", 0.3333, 1.0, 0.1561], ["Ga", 0.1667, 0.1667, 0.1561], ["Ga", 0.3333, 0.5, 0.1561], ["Ga", 0.5, 0.8333, 0.1561], ["Ga", 0.5, 0.3333, 0.1561], ["Ga", 0.6667, 0.6667, 0.1561], ["Ga", 0.8333, 1.0, 0.1561], ["Ga", 0.6667, 0.1667, 0.1561], ["Ga", 0.8333, 0.5, 0.1561], ["Ga", 0.0, 0.8333, 0.1561], ["Ga", 1.0, 0.3333, 0.1561], ["N", 0.0, 0.5, 0.1689], ["N", 0.1667, 0.8333, 0.1689], ["N", 0.0, 0.0, 0.1689], ["N", 0.1667, 0.3333, 0.1689], ["N", 0.3333, 0.6667, 0.1689], ["N", 0.3333, 0.1667, 0.1689], ["N", 0.5, 0.5, 0.1689], ["N", 0.6667, 0.8333, 0.1689], ["N", 0.5, 0.0, 0.1689], ["N", 0.6667, 0.3333, 0.1689], ["N", 0.8333, 0.6667, 0.1689], ["N", 0.8333, 0.1667, 0.1689], ["Ga", 0.0, 0.5, 0.2081], ["Ga", 0.1667, 0.8333, 0.2081], ["Ga", 0.0, 0.0, 0.2081], ["Ga", 0.1667, 0.3333, 0.2081], ["Ga", 0.3333, 0.6667, 0.2081], ["Ga", 0.3333, 0.1667, 0.2081], ["Ga", 0.5, 0.5, 0.2081], ["Ga", 0.6667, 0.8333, 0.2081], ["Ga", 0.5, 0.0, 0.2081], ["Ga", 0.6667, 0.3333, 0.2081], ["Ga", 0.8333, 0.6667, 0.2081], ["Ga", 0.8333, 0.1667, 0.2081], ["N", 0.1667, 0.6667, 0.2209], ["N", 0.3333, 1.0, 0.2209], ["N", 0.1667, 0.1667, 0.2209], ["N", 0.3333, 0.5, 0.2209], ["N", 0.5, 0.8333, 0.2209], ["N", 0.5, 0.3333, 0.2209], ["N", 0.6667, 0.6667, 0.2209], ["N", 0.8333, 1.0, 0.2209], ["N", 0.6667, 0.1667, 0.2209], ["N", 0.8333, 0.5, 0.2209], ["N", 0.0, 0.8333, 0.2209], ["N", 1.0, 0.3333, 0.2209], ["H", 0.3333, 1.0, 0.2413], ["H", 0.1667, 0.1667, 0.2413], ["H", 0.3333, 0.5, 0.2413], ["H", 0.5, 0.8333, 0.2413], ["H", 0.6667, 0.6667, 0.2413], ["H", 0.6667, 0.1667, 0.2413], ["H", 0.8333, 0.5, 0.2413], ["H", 0.0, 0.8333, 0.2413], ["H", 1.0, 0.3333, 0.2413], ["O", 0.4124, 0.8039, 0.8298], ["O", 0.0159, 0.5512, 0.5948], ["P", 0.7136, 0.9665, 0.7524], ["O", 0.0874, 0.9142, 0.8704], ["O", 0.7023, 0.3411, 0.597], ["O", 0.4922, 0.8172, 0.6401], ["P", 0.1993, 0.549, 0.8922], ["O", 0.5926, 0.3389, 0.8702], ["O", 0.9522, 0.5021, 0.6837], ["O", 0.9866, 0.8702, 0.7803], ["P", 0.2192, 0.9146, 0.8656], ["O", 0.8139, 0.7817, 0.6977], ["O", 0.6097, 0.4464, 0.9259], ["O", 0.9481, 0.2915, 0.8374], ["P", 0.5882, 0.9286, 0.6636], ["Sc", 0.0007, 0.0818, 0.9087], ["P", 0.2767, 0.703, 0.8406], ["P", 0.0239, 0.2602, 0.6153], ["O", 0.5635, 0.1355, 0.9177], ["O", 0.1607, 0.3051, 0.6914], ["O", 0.5713, 0.4114, 0.6279], ["O", 0.6761, 0.3513, 0.9649], ["O", 0.6072, 0.2705, 0.688], ["O", 0.6241, 0.9542, 0.9246], ["O", 0.6811, 0.0317, 0.6391], ["O", 0.5682, 0.9231, 0.7551], ["P", 0.1331, 0.5673, 0.6137], ["O", 0.8425, 0.4256, 0.7309], ["Sc", 0.192, 0.7201, 0.9413], ["O", 0.0953, 0.4653, 0.7186], ["O", 0.8204, 0.1269, 0.7565], ["O", 0.4412, 0.4757, 0.5965], ["O", 0.8339, 0.2825, 0.8815], ["O", 0.0375, 0.0113, 0.9643], ["P", 0.0726, 0.9155, 0.6164], ["O", 0.1499, 0.6582, 0.6373], ["O", 0.013, 0.4322, 0.9596], ["O", 0.0039, 0.3667, 0.7727], ["O", 0.0592, 0.2329, 0.7373], ["O", 0.1734, 0.5785, 0.8242], ["O", 0.971, 0.7834, 0.6312], ["P", 0.0663, 0.3152, 0.7109], ["O", 0.4236, 0.3039, 0.7964], ["O", 0.462, 0.4965, 0.9637], ["P", 0.4197, 0.3551, 0.6151], ["P", 0.6802, 0.8526, 0.9328], ["O", 0.775, 0.8975, 0.7718], ["O", 0.9688, 0.1531, 0.8746], ["O", 0.8697, 0.1725, 0.9655], ["O", 0.683, 0.847, 0.9632], ["Sc", 0.6967, 0.3173, 0.9009], ["O", 0.4143, 0.3979, 0.8882], ["O", 0.3521, 0.2368, 0.8472], ["O", 0.6572, 0.8625, 0.6001], ["Sc", 0.9852, 0.6495, 0.6571], ["O", 0.2835, 0.5205, 0.9119], ["O", 0.0095, 0.897, 0.7306], ["O", 0.1685, 0.8856, 0.5976], ["P", 0.5104, 0.9973, 0.9323], ["O", 0.0362, 0.79, 0.6878], ["O", 0.7488, 0.588, 0.5961], ["O", 0.0169, 0.18, 0.6396], ["O", 0.3692, 0.8847, 0.9227], ["P", 0.9528, 0.2782, 0.8676], ["O", 0.3107, 0.688, 0.9643], ["P", 0.4816, 0.1882, 0.6719], ["P", 0.0074, 0.2931, 0.9537], ["O", 0.8843, 0.2047, 0.6], ["O", 0.2621, 0.3733, 0.8204], ["O", 0.3062, 0.1622, 0.964], ["O", 0.0618, 0.7148, 0.7515], ["O", 0.4806, 0.1306, 0.6452], ["O", 0.0081, 0.2541, 0.9244], ["O", 0.163, 0.0308, 0.6355], ["P", 0.9818, 0.7846, 0.7537], ["O", 0.8262, 0.9218, 0.9209], ["O", 0.1815, 0.7705, 0.8501], ["O", 0.2988, 0.6443, 0.869], ["O", 0.1376, 0.2797, 0.5953], ["O", 0.0286, 0.1672, 0.7868], ["O", 0.8116, 0.6988, 0.7564], ["P", 0.5844, 0.9224, 0.6165], ["O", 0.1895, 0.9063, 0.9576], ["O", 0.3264, 0.3336, 0.6383], ["O", 0.5195, 0.9654, 0.684], ["O", 0.7842, 0.6146, 0.9613], ["P", 0.3805, 0.3416, 0.821], ["O", 0.5083, 0.976, 0.5996], ["Sc", 0.0955, 0.3837, 0.8103], ["O", 0.2694, 0.6156, 0.598], ["P", 0.1767, 0.0369, 0.9515], ["O", 0.3805, 0.2236, 0.5984], ["O", 0.5585, 0.6922, 0.7107], ["O", 0.1399, 0.3022, 0.9662], ["P", 0.7295, 0.4768, 0.9456], ["O", 0.9862, 0.9603, 0.5982], ["P", 0.8162, 0.7888, 0.7826], ["Sc", 0.1786, 0.1729, 0.6626], ["O", 0.0968, 0.4132, 0.8763], ["O", 0.5188, 0.0191, 0.9626], ["O", 0.7613, 0.9421, 0.723], ["P", 0.9315, 0.4267, 0.7097], ["O", 0.5054, 0.4653, 0.8395], ["O", 0.3438, 0.1692, 0.6817], ["O", 0.8345, 0.4699, 0.9265], ["O", 0.7502, 0.7214, 0.8073], ["P", 0.6904, 0.8115, 0.7034], ["P", 0.9804, 0.2246, 0.7653], ["P", 0.7194, 0.4633, 0.6144], ["O", 0.8176, 0.4967, 0.6372], ["P", 0.9819, 0.8778, 0.6993], ["O", 0.1656, 0.0628, 0.922], ["P", 0.4723, 0.3625, 0.8645], ["Sc", 0.4567, 0.5085, 0.9252], ["O", 0.0521, 0.6686, 0.9742], ["O", 0.5878, 0.7121, 0.9202], ["O", 0.0765, 0.416, 0.6259], ["O", 0.1252, 0.618, 0.9047], ["O", 0.9113, 0.2681, 0.7018], ["O", 0.0263, 0.0173, 0.6877], ["O", 0.6913, 0.8807, 0.6746]]}, "definitions": "The barrier for holes is the channel's valence edge less the insulator's, and that for electrons is the insulator's conduction edge less the channel's. By our own rule, the glass's valence edge passes over one filled level for every 20 anions, which in oxides usually puts it 0.2 to 0.7 eV under the highest, and with nitrogen can put it further. Its conduction edge passes over up to as many empty levels that are spread over fewer than ten atoms.", "run_times": ["r²SCAN and HSE06 on the channel's crystal (4 atoms): 11 s on 16 vCPUs (Intel Xeon).", "melt, quench and vibrations of the glass with PET-MAD, 6 runs (112 atoms): 2,142 to 3,061 s each on 4 vCPUs (AMD EPYC).", "r²SCAN relaxation of the glass in the DFT code, 5 runs (112 atoms): 196 to 743 s each on 16 vCPUs (AMD EPYC, Intel Xeon).", "levels of the glass in the DFT code, once with HSE06 and twice with dielectric-dependent PBE0, 5 runs (112 atoms): 290 to 446 s each on 16 vCPUs (AMD EPYC, Intel Xeon).", "r²SCAN relaxation of the glass in the DFT code, with no result: 1,686 s on 16 vCPUs (Intel Xeon).", "melt and quench of the insulator on the channel with PET-MAD, 10 runs (289 atoms): 898 to 2,564 s each on 16 vCPUs (AMD EPYC, Intel Xeon).", "r²SCAN relaxation of the stack in the DFT code, 10 runs (379 atoms): 426 to 1,773 s each on 16 vCPUs (AMD EPYC, Intel Xeon)."]}